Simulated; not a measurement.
{"formula": "Ba3ZnTiWO9", "space_group": "P6_3mc", "property": "large polarons", "method": {"name": "r²SCAN, by Fröhlich's model and Feynman's solution of it, from the band masses, the Born charges and the vibrations at Γ", "program": "dft", "known_error": "In our tests on six simple semiconductors and halides, the electrons' coupling lay within 20% of the value that follows from measurements in five (listed by Devreese, arXiv:cond-mat/0004497) and was half of it in CuCl (whose measured phonon we took from memory), and holes, edges of d or f bands and compounds of Pb, Bi or Po weren't tested."}, "notes": ["Spin–orbit coupling is left out. Where an edge is made of the levels of W, other than s levels, it can change that carrier's mass severalfold, and the other values change with the mass.", "Masses are in electron masses, at the polar phonons' energy from each band edge, and α is the Fröhlich coupling. The model leaves out short-range forces, which can trap a carrier whatever its α.", "The remaining notes are on the crystal's structure and ground state.", "In a wide-gap oxide of Ti, V, Nb, Ta, Mo or W, the gap in r²SCAN is typically 0 to 15% below the measured edge of absorption, by our tests."], "structure": {"cell": {"a": 5.81, "c": 14.192}, "sites": [["Ba", "2a", 0, 0, 0], ["Ba", "2b", "1/3", "2/3", 0.1476], ["Ba", "2b", "1/3", "2/3", 0.8382], ["Zn", "2a", 0, 0, 0.2413], ["Ti", "2b", "1/3", "2/3", 0.6022], ["W", "2b", "1/3", "2/3", 0.4017], ["O", "6c", 0.1717, 0.8283, 0.662], ["O", "6c", 0.1741, 0.8259, 0.3329], ["O", "6c", 0.4823, 0.5177, 0.4925]], "relaxed_in": "r²SCAN", "starting_structure": "a calculated one from the Materials Project"}, "values": {"electron_frohlich_coupling": 3.68, "electron_polaron_binding_meV": 221, "electron_polaron_mass_m_e": 3.9, "hole_frohlich_coupling": 5.15, "hole_polaron_binding_meV": 317, "hole_polaron_mass_m_e": null, "mean_longitudinal_polar_phonon_meV": 57}, "ground_state": {"method": "r²SCAN", "program": "dft", "energy_above_hull_meV_per_atom": 9, "magnetic_order": "none"}, "notes_on_the_results": {"notes": ["ε∞ is 4.36 and ε₀ is 24.4, and 1/ε∞ − 1/ε₀, as a mean over directions, is 0.188. The longitudinal polar modes that screen most lie between 28 and 96 meV. One mean stands for them only roughly.", "Electrons, at Γ: the conductivity mass is 1.7, and α uses ⟨√m⟩² = 1.5. Summed over the polar modes, α is 3.68, and with a mean phonon of 57 meV the length √(ħ/2mω) is 6.7 Å. The polaron is bound by 221 meV, and its mass is 3.9.", "Holes, at Γ: the conductivity mass is 3.4, and α uses ⟨√m⟩² = 2.9, over 3 bands. Summed over the polar modes, α is 5.15, and with a mean phonon of 57 meV the length √(ħ/2mω) is 4.8 Å. The polaron is bound by 317 meV, and its mass is 15. The bands' mixing, which is left out, would make the polaron heavier. By direction and band, the masses run from about 1.0 to 9.8 or more, so one mass stands for them only roughly. So heavy a carrier, with so short a length, may really be a small polaron, which this model doesn't describe. The band is no ellipsoid, and by a rough estimate its warping could change the polaron's mass by over a fifth. So the polaron's mass counts as no value. By another interpolation of the bands, summed over the whole zone with any other valleys, the conductivity mass is about 2.8 instead.", "Each band within 0.12 eV of an edge is calculated out to 0.4 Å⁻¹ from it, and interpolated smoothly between the calculated directions. The conductivity mass is from the carriers' mean squared speed in those bands, by Boltzmann's weights. Their kT is set to two fifths of the phonons' energy, so that a parabolic band's current would be carried at that energy.", "For the coupling and the range of masses, a band is taken as a parabola in each direction, which understates α and the polaron's mass where it flattens further out. Where it doesn't reach the phonons' energy, the parabola is fitted where it comes nearest to that, and is rough. In the coupling, a split-off band counts by its Boltzmann factor at 300 K, or is left out if it's over 0.04 eV away and flat in some direction. A polaron's mass is the conductivity mass times the factor that Feynman's whole solution gives for the ellipsoid that best fits its band."]}, "run_times": {"this_property": ["r²SCAN DFPT Γ-point phonons, permittivity and Born charges with their ground state (30 atoms, 32 k-points, further k-points of its own for the field's response): 94 s on 16 vCPUs (AMD EPYC).", "r²SCAN single point with band energies (30 atoms, 32 k-points, bands at 42 k-points): 20 s on 16 vCPUs (AMD EPYC).", "r²SCAN single point with band energies (30 atoms, 32 k-points, bands at 5 k-points): 22 s on 4 vCPUs (AMD EPYC).", "Together these used 32 vCPU-minutes."]}}